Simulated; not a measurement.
{"formula": "PuSn2F8", "space_group": "C2/m", "property": "magnetic ordering temperature, exchange couplings and magnons", "method": {"name": "r²SCAN+rVV10 fit to collinear orders' energies, with a classical Monte Carlo", "program": "The DFT code and UppASD 6.0.2", "known_error": "Our tests had too few crystals with such spins to give its error."}, "notes": ["These values belong to the calculated collinear order, which may well not be the real one, and another order would have others.", "The couplings are from the energies of collinear orders, with the relaxed crystal held. 10 runs were made, in cells of up to 22 atoms. The k-meshes have 50 to 64 points.", "The Curie–Weiss temperature is much rougher than an ordering temperature, and can have the wrong sign where couplings compete.", "With the same couplings, quantum spins S would have mean-field and Curie–Weiss temperatures (S + 1)/S times as large as these classical ones.", "The remaining notes are on the crystal's structure and ground state.", "A partly filled 5f shell has several states in r²SCAN, and a calculation can end in one that is up to 0.1 eV per atom above the lowest, with another gap and another ranking of the magnetic orders.", "r²SCAN puts the filled 5f levels of plutonium too high and the empty ones too low, so the real gap may be much wider than r²SCAN's, as it was by 1.5 to 2 eV in our tests of three dioxides.", "r²SCAN+rVV10 can choose the wrong magnetic order, or give one to a crystal that really has none."], "caution": "The crystal's structure or ground state is in some doubt; see the notes after the results.", "values": {"curie_temperature_K": null}, "structure": {"cell": {"a": 7.196, "b": 7.615, "c": 7.147, "beta": 115.5}, "sites": [["Pu", "2a", 0, 0, 0], ["Sn", "4i", 0.3303, 0, 0.7024], ["F", "4i", 0.027, 0, 0.6924], ["F", "4i", 0.3356, 0, 0.0195], ["F", "8j", 0.1826, 0.2192, 0.1998]], "relaxed_in": "r²SCAN+rVV10", "starting_structure": "a calculated one from the Alexandria database"}, "ground_state": {"method": "r²SCAN+rVV10", "program": "dft", "energy_above_hull_meV_per_atom": 81, "magnetic_order": "ferromagnetic", "kind_of_order_is_decided_in_this_method": false}, "notes_on_the_results": {"notes": ["Because of the f moments of Pu, none of the figures below is given as a value.", "They are fitted to E = −Σ J e·e over pairs of unit vectors, so a positive J favours parallel spins. There are 5 couplings, out to 7.7 Å, which take in those of longer bonds. The fit has no separate term for one bond within that reach, at 7.61 Å, so its coupling is either missing or taken in by others. They have as many terms as there are energies, so nothing tests the fit. The spins are Pu 4.0 μB, by the orders' net moments. Spin–orbit coupling is left out, and the functional describes the f moments of Pu badly, so what follows may be far from the truth.", "The chief couplings in meV, each with the first atom's number of such neighbours: Pu–Pu 0.00 (4 at 5.24 Å), −0.02 (2 at 7.15 Å), −0.01 (2 at 7.20 Å), +0.02 (4 at 7.51 Å), 0.00 (2 at 7.65 Å).", "All of one atom's couplings add up to: Pu +0.04 meV.", "Cooled in UppASD, the model ends in a spiral with a period of about 13 Å, 0.04 meV per spin below this order. That gain is 63.4% of the cooled state's energy. In that state the Pu–Pu pairs at 7.15 Å that are parallel in this order have a mean cosine of −0.60, and the Pu–Pu pairs at 7.20 Å that are parallel in this order have a mean cosine of −0.94.", "In a classical Monte Carlo (UppASD) the cooled state orders at 0.30 K, against 0.44 K in mean field. That state isn't the collinear order that was calculated. The Curie–Weiss temperature is +0.16 K for these classical spins.", "The remaining notes are on the crystal's structure and ground state.", "The crystal's relaxation moved far from the starting structure.", "The ground state's moments on plutonium are the spins alone, without the orbital moments that spin–orbit coupling brings. The real moments on plutonium, and their order, may be quite different, or they may vanish.", "The magnetic order is undecided, since the lowest states are too close to rank with confidence.", "The gap depends on the order: in r²SCAN+rVV10 and on the same k-points, another state, with opposed spins and no net moment, has a gap that is 0.05 eV wider."]}, "run_times": {"this_property": ["r²SCAN+rVV10 single point, 10 runs (22 atoms, spin-polarised): from 19 s (50 k-points) to 1.7 min (64 k-points) on 16 vCPUs, summing to 8.3 min.", "UppASD, classical Heisenberg Monte Carlo temperature scan with the model's ground state (1 spin and 7 couplings per cell, supercells of some thousands of spins): 23 s on 16 vCPUs (AMD EPYC).", "Together these used 2.3 vCPU-hours."]}}